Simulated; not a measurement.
{"formula": "Ca3Ga2O6", "space_group": "I4/mmm", "property": "a calculation that gave no result", "of": {"calculation": "a search for hops corrected by DFT", "settings": {"ion": "O", "by": "vacancy", "directions": 3}}, "method": {"name": "a search for hops corrected by DFT, for the crystal as relaxed in r²SCAN", "program": "UPET 0.3.1, and the DFT code"}, "notes": ["The remaining notes are on the crystal's structure and ground state.", "The gap in r²SCAN is typically 20 to 30% too narrow, by our tests."], "structure": {"cell": {"a": 3.766, "c": 18.958}, "sites": [["Ca", "2a", 0, 0, 0], ["Ca", "4e", 0, 0, 0.1821], ["Ga", "4e", 0, 0, 0.3977], ["O", "4e", 0, 0, 0.2999], ["O", "8g", 0, 0.5, 0.0818]], "relaxed_in": "r²SCAN", "starting_structure": "a calculated one from the Open Quantum Materials Database"}, "ground_state": {"method": "r²SCAN", "program": "dft", "energy_above_hull_meV_per_atom": 68, "magnetic_order": "none"}, "notes_on_the_results": {"notes": ["No barrier is given for O by vacancies in all three directions, since DFT didn't settle the saddle in 10 steps from the learned potential's structure. The search ran in the learned potential PET-MAD, in a supercell of 99 atoms that repeats every 11.3 Å, with the crystal's lattice held. The vacancy is made by removing O²⁻, against a uniform background charge. In PET-MAD the perfect supercell is slightly unstable: relaxed from small random shifts, its atoms end up to 0.31 Å from their sites, and its energy falls by 1.7 meV per atom, or 0.17 eV in all. The hops are those of the distorted supercell, with one of each kind standing for the rest. As the potential relaxes it in this supercell, without DFT, the vacancy is lowest at O2. It is 0.13 eV higher when split, with one O between two empty sites, O2 and O2, that lie 3.10 Å apart (that O has 2 Ga at 1.94 Å and 2 Ca at 2.27 Å); and 1.55 eV higher at O1. In r²SCAN, the split form on O2/O2 is the lowest, and O2 is 0.04 eV higher and O1 is 1.07 eV higher. As DFT relaxed O1, an atom moved 0.9 Å, so its energy may be another form's. Energies are counted from the vacancy's lowest form, and the potential's values, in the same supercell, are in brackets. Those values, all of the potential's other figures below and the lengths of the hops come from structures that the potential relaxed and DFT didn't. The potential's figures are counted from its own lowest form, which it puts 0.13 eV below the one that is lowest in r²SCAN. The vacancy's hops calculated in r²SCAN are one from O2 to O1, of 2.93 Å in the ac plane, with its saddle at 1.01 eV (1.56); one from the split form on O2/O2 to O1, in which 2 atoms move together, by 2.93 and 1.76 Å, at 1.01 eV (1.56); one from O1 to O1, of 3.27 Å, at 2.42 eV (2.23); one from O2 to O1, of 4.54 Å along ⟨201⟩, at 2.84 eV (3.06). DFT's steps broke off before they had settled the saddle at 2.84 eV, so that energy is only the last step's, and is no result. The potential's own energies, on structures that it relaxed and DFT didn't, give 2.23 eV in this supercell. Taken as they stand, DFT's give a path in all three directions at 2.42 eV. That figure comes from a run that broke down, so it is no result. The potential's own figures are also in doubt, since the top of a hop that may decide the barrier changes from 0.48 to 0.29 eV between supercells of 99 and 198 atoms. Within one search, any second potential only recalculates the energies, with no atom moved, and its figures aren't given here."]}, "run_times": {"this_calculation": ["The learned potential PET-MAD, relaxations and nudged elastic bands for a vacancy's hops, then single points of the smaller cell in PET-OMat (98 atoms, at least 19 paths, minima and saddles relaxed again with 197 atoms): 4.4 h on 16 vCPUs (AMD EPYC).", "The learned potential PET-MAD, finite-difference Hessian to precondition DFT's steps, 7 runs (98 atoms): 83 to 96 s each on 4 vCPUs (Intel Xeon), summing to 10 min.", "r²SCAN single point, 46 runs (98 atoms, 1 k-point, charged cell): 20 to 68 s each on 4 vCPUs, summing to 29 min.", "r²SCAN single point, 2 runs (98 atoms, 1 k-point, charged cell): 7 to 11 s each on 16 vCPUs.", "r²SCAN single point (98 atoms, 1 k-point, charged cell): 3 s on one H100 GPU.", "Together these used 73 vCPU-hours and 3 s of an H100."]}}